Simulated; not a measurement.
{"material": "β-Al₀.₅In₀.₂₅Ga₁.₂₅O₃/β-AlIn₀.₂₅Ga₀.₇₅O₃ on β-Ga₂O₃(−201)", "family": "junctions of β-Ga₂O₃'s alloys", "design": {"substrate": "beta-Ga2O3", "face": "-201", "first": "beta-Al0.5In0.25Ga1.25O3", "second": "beta-AlIn0.25Ga0.75O3"}, "junction": "β-Al₀.₅In₀.₂₅Ga₁.₂₅O₃/β-AlIn₀.₂₅Ga₀.₇₅O₃ on β-Ga₂O₃(−201)", "structure": "β-gallia", "substrate": "β-Ga₂O₃", "face": "(−201)", "method": {"program": "dft", "version": "0.2.0 for most permittivities and relaxations of superlattices", "settings": "PAW at 520 eV. Each layer is relaxed in r²SCAN as a strained bulk crystal. Its band edges are those of a dielectric-dependent hybrid, which is PBE0 with its share of exact exchange set once to the inverse of the layer's electronic permittivity in r²SCAN. r²SCAN adds the shifts from a finer k-mesh and from spin–orbit coupling. The potentials at the atoms of an r²SCAN superlattice line up the two layers, whose middles are held while the interfaces relax, and the barriers are the mean of its two interfaces'."}, "check_against_measurements": {"summary": "The barrier for electrons was compared with 10 measured junctions of β-(Al,Ga)₂O₃ on β-Ga₂O₃ (Bhuiyan et al., 2020, 2021 and 2023; Wakabayashi et al., 2018), each a valence offset from photoemission plus measured gaps, with up to 52% Al, which was rounded to eighths. Its mean error was 0.07 eV in a value and 0.12 eV in a change between two junctions, but nine of the ten come from one laboratory and are uncertain by 0.15 to 0.2 eV, and four are on (100), which isn't offered here since its calculated value depends by up to 0.2 eV on where the alloy's cell is cut. The barrier for holes, on which the type of alignment rests, failed its check, and the face's effect, alloys with In or more Al, other substrates and the gaps are unchecked.", "properties": {"barrier for electrons": {"bar": "met", "least_change_taken_as_resolved": "0.2 eV"}}, "failed": {"barrier for holes": "an error in a change of 0.133 eV, against a bar of 0.06 and 0.125 for predicting no change"}}, "warnings": "An alloy is one small ordered cell, the interfaces are undoped, and the atoms don't vibrate. Whether a layer could be grown, or would relax its strain, separate or take another structure, is untested.", "definitions": "The barrier for electrons is the second layer's conduction edge less the first's, and that for holes is the first's valence edge less the second's. Of the four methods, the last is the result, and the only one that the check against measurements speaks of. The substrate only sets the lattice in the plane. Strain is positive under tension, against a lattice that in an alloy is interpolated linearly between calculated ones.", "barriers_from_the_first_layer_into_the_second_eV": {"r²SCAN": {"electrons": 0.317, "holes": 0.068}, "HSE06": {"electrons": 0.293, "holes": 0.094}, "dielectric-dependent hybrid": {"electrons": 0.351, "holes": 0.212}, "that hybrid with spin–orbit coupling": {"electrons": 0.351, "holes": 0.212}}, "calculated_alignment": "straddling (type I)", "layers": [{"material": "β-Al₀.₅In₀.₂₅Ga₁.₂₅O₃", "is_an_ordered_model_of_an_alloy": true, "strains_along_the_cell_vectors_in_the_plane_percent": [-0.81, -0.49], "principal_strains_in_the_plane_percent": [-0.81, -0.49], "strain_along_the_growth_percent": 0.56, "mean_bonds_A": {"In–O": 2.13, "Al–O": 1.953, "Ga–O": 1.993, "Ga–O in tetrahedra": 1.844}, "electronic_permittivity_r2scan": 3.59, "share_of_exact_exchange": 0.278, "orbitals_of_the_edges_r2scan": {"valence": {"O 2p": 0.983, "Ga 3d": 0.01}, "conduction": {"O 2s": 0.295, "O 2p": 0.065, "In 5s": 0.135, "Al 3s": 0.076, "Ga 4s": 0.415, "Ga 4p": 0.009}}, "gap_eV": {"r²SCAN": 3.067, "HSE06": 4.171, "dielectric-dependent hybrid": 5.182, "that hybrid with spin–orbit coupling": 5.183}, "structure_before_relaxing_A": {"symbols": ["O", "O", "O", "O", "O", "O", "O", "O", "O", "O", "O", "O", "In", "Al", "Ga", "Al", "Ga", "Ga", "Ga", "Ga"], "cell": [[14.736743, 0.0, 0.0], [0.0, 3.039, 0.0], [3.447411, 0.0, 4.710045]], "positions": [[3.297545, 0.0, 1.02208], [10.665917, 1.5195, 1.02208], [13.063611, 0.0, 1.03621], [5.695239, 1.5195, 1.03621], [8.222989, 0.0, 1.248162], [15.59136, 1.5195, 1.248162], [9.961166, 0.0, 3.461883], [2.592794, 1.5195, 3.461883], [5.120543, 0.0, 3.673835], [12.488915, 1.5195, 3.673835], [14.88661, 0.0, 3.687966], [7.518238, 1.5195, 3.687966], [5.031177, 0.0, 0.02826], [12.399549, 1.5195, 0.02826], [13.152977, 0.0, 4.681785], [5.784605, 1.5195, 4.681785], [14.73769, 0.0, 1.813368], [7.369318, 1.5195, 1.813368], [3.446465, 0.0, 2.896678], [10.814836, 1.5195, 2.896678]]}, "structure_after_relaxing_A": {"symbols": ["O", "O", "O", "O", "O", "O", "O", "O", "O", "O", "O", "O", "In", "Al", "Ga", "Al", "Ga", "Ga", "Ga", "Ga"], "cell": [[14.736743, 0.0, 0.0], [0.0, 3.039, 0.0], [3.454112, 0.0, 4.717903]], "positions": [[3.11031, 0.0, 1.056234], [10.776393, 1.5195, 0.9615], [13.049876, -0.0, 0.972454], [5.741629, 1.5195, 1.210007], [8.310127, 0.0, 1.256267], [15.54212, 1.5195, 1.235841], [10.129218, -0.0, 3.386073], [2.533009, 1.5195, 3.507521], [5.002428, 0.0, 3.795764], [12.593011, 1.5195, 3.669541], [14.956164, -0.0, 3.687212], [7.335273, 1.5195, 3.676792], [5.019824, -0.0, 0.00072], [12.425003, 1.5195, -0.020959], [13.24002, -0.0, 4.690929], [5.64737, 1.5195, 4.727805], [14.694509, -0.0, 1.818486], [7.435745, 1.5195, 1.824459], [3.382413, 0.0, 2.915677], [10.984115, 1.5195, 2.80671]]}}, {"material": "β-AlIn₀.₂₅Ga₀.₇₅O₃", "is_an_ordered_model_of_an_alloy": true, "strains_along_the_cell_vectors_in_the_plane_percent": [0.11, 0.6], "principal_strains_in_the_plane_percent": [0.11, 0.6], "strain_along_the_growth_percent": -0.18, "mean_bonds_A": {"In–O": 2.132, "Al–O": 1.955, "Al–O in tetrahedra": 1.797, "Ga–O in tetrahedra": 1.841}, "electronic_permittivity_r2scan": 3.4, "share_of_exact_exchange": 0.294, "orbitals_of_the_edges_r2scan": {"valence": {"O 2p": 0.98, "Al 3p": 0.007}, "conduction": {"O 2s": 0.286, "O 2p": 0.09, "In 5s": 0.165, "Al 3s": 0.14, "Al 3p": 0.008, "Ga 4s": 0.296, "Ga 4p": 0.011}}, "gap_eV": {"r²SCAN": 3.452, "HSE06": 4.558, "dielectric-dependent hybrid": 5.746, "that hybrid with spin–orbit coupling": 5.746}, "structure_before_relaxing_A": {"symbols": ["O", "O", "O", "O", "O", "O", "O", "O", "O", "O", "O", "O", "In", "Al", "Al", "Al", "Al", "Ga", "Ga", "Ga"], "cell": [[14.736743, 0.0, 0.0], [0.0, 3.039, 0.0], [3.399113, 0.0, 4.64372]], "positions": [[3.287064, 0.0, 1.007687], [10.655436, 1.5195, 1.007687], [13.052986, 0.0, 1.021618], [5.684614, 1.5195, 1.021618], [8.21019, 0.0, 1.230586], [15.578561, 1.5195, 1.230586], [9.925667, 0.0, 3.413134], [2.557295, 1.5195, 3.413134], [5.082871, 0.0, 3.622101], [12.451243, 1.5195, 3.622101], [14.848792, 0.0, 3.636033], [7.480421, 1.5195, 3.636033], [5.030887, 0.0, 0.027862], [12.399259, 1.5195, 0.027862], [13.104969, 0.0, 4.615858], [5.736597, 1.5195, 4.615858], [14.719095, 0.0, 1.787832], [7.350723, 1.5195, 1.787832], [3.416761, 0.0, 2.855888], [10.785133, 1.5195, 2.855888]]}, "structure_after_relaxing_A": {"symbols": ["O", "O", "O", "O", "O", "O", "O", "O", "O", "O", "O", "O", "In", "Al", "Al", "Al", "Al", "Ga", "Ga", "Ga"], "cell": [[14.736743, 0.0, 0.0], [0.0, 3.039, 0.0], [3.457972, 0.0, 4.645334]], "positions": [[3.086415, -0.0, 1.039402], [10.767734, 1.5195, 0.932976], [13.088442, -0.0, 0.976015], [5.774013, 1.5195, 1.174379], [8.386043, 0.0, 1.196923], [15.463476, 1.5195, 1.257423], [10.16043, 0.0, 3.339848], [2.503892, 1.5195, 3.447463], [4.974859, -0.0, 3.753018], [12.619109, 1.5195, 3.677327], [14.897972, -0.0, 3.597919], [7.332486, 1.5195, 3.600368], [5.01572, -0.0, -0.014876], [12.409303, 1.5195, -0.00709], [13.279413, 0.0, 4.608712], [5.621607, 1.5195, 4.675388], [14.690687, -0.0, 1.784245], [7.488544, 1.5195, 1.744209], [3.359591, -0.0, 2.887664], [11.027418, 1.5195, 2.782024]]}}], "superlattice": {"thicknesses_A": {"β-Al₀.₅In₀.₂₅Ga₁.₂₅O₃": 14.2, "β-AlIn₀.₂₅Ga₀.₇₅O₃": 13.9}, "atoms_held": [1, 4, 7, 10, 13, 16, 19, 22, 25, 28, 31, 34, 37, 40, 43, 46, 49, 52, 55, 58, 61, 64, 67, 70, 73, 76, 79, 82, 85, 88, 91, 94, 97, 100, 103, 106, 109, 112, 115, 118], "structure_before_relaxing_A": {"symbols": ["O", "O", "O", "O", "O", "O", "O", "O", "O", "O", "O", "O", "O", "O", "O", "O", "O", "O", "O", "O", "O", "O", "O", "O", "O", "O", "O", "O", "O", "O", "O", "O", "O", "O", "O", "O", "In", "In", "In", "Al", "Al", "Al", "Ga", "Ga", "Ga", "Al", "Al", "Al", "Ga", "Ga", "Ga", "Ga", "Ga", "Ga", "Ga", "Ga", "Ga", "Ga", "Ga", "Ga", "O", "O", "O", "O", "O", "O", "O", "O", "O", "O", "O", "O", "O", "O", "O", "O", "O", "O", "O", "O", "O", "O", "O", "O", "O", "O", "O", "O", "O", "O", "O", "O", "O", "O", "O", "O", "In", "In", "In", "Al", "Al", "Al", "Al", "Al", "Al", "Al", "Al", "Al", "Al", "Al", "Al", "Ga", "Ga", "Ga", "Ga", "Ga", "Ga", "Ga", "Ga", "Ga"], "cell": [[14.736743, 0.0, 0.0], [0.0, 3.039, 0.0], [5.999509, 0.0, 28.089711]], "positions": [[3.11031, 0.0, 1.056234], [6.564422, 0.0, 5.774137], [10.018534, 0.0, 10.49204], [10.776393, 1.5195, 0.9615], [14.230505, 1.5195, 5.679403], [2.947874, 1.5195, 10.397306], [13.049876, 0.0, 0.972454], [1.767245, 0.0, 5.690357], [5.221357, 0.0, 10.40826], [5.741629, 1.5195, 1.210007], [9.195741, 1.5195, 5.92791], [12.649853, 1.5195, 10.645813], [8.310127, 0.0, 1.256267], [11.764239, 0.0, 5.97417], [15.218351, 0.0, 10.692073], [0.805377, 1.5195, 1.235841], [4.259489, 1.5195, 5.953744], [7.713601, 1.5195, 10.671647], [10.129218, 0.0, 3.386073], [13.58333, 0.0, 8.103976], [17.037442, 0.0, 12.821879], [2.533009, 1.5195, 3.507521], [5.987121, 1.5195, 8.225424], [9.441233, 1.5195, 12.943327], [5.002428, 0.0, 3.795764], [8.45654, 0.0, 8.513667], [11.910652, 0.0, 13.23157], [12.593011, 1.5195, 3.669541], [16.047123, 1.5195, 8.387444], [4.764492, 1.5195, 13.105347], [14.956164, 0.0, 3.687212], [3.673533, 0.0, 8.405115], [7.127645, 0.0, 13.123018], [7.335273, 1.5195, 3.676792], [10.789385, 1.5195, 8.394695], [14.243497, 1.5195, 13.112598], [5.019824, 0.0, 0.00072], [8.473936, 0.0, 4.718623], [11.928048, 0.0, 9.436526], [18.424512, 1.5195, 28.068752], [1.142372, 1.5195, 4.696944], [4.596484, 1.5195, 9.414847], [13.24002, 0.0, 4.690929], [16.694132, 0.0, 9.408832], [5.411501, 0.0, 14.126735], [5.64737, 1.5195, 4.727805], [9.101482, 1.5195, 9.445708], [12.555594, 1.5195, 14.163611], [14.694509, 0.0, 1.818486], [3.411878, 0.0, 6.536389], [6.86599, 0.0, 11.254292], [7.435745, 1.5195, 1.824459], [10.889857, 1.5195, 6.542362], [14.343969, 1.5195, 11.260265], [3.382413, 0.0, 2.915677], [6.836525, 0.0, 7.63358], [10.290637, 0.0, 12.351483], [10.984115, 1.5195, 2.80671], [14.438227, 1.5195, 7.524613], [3.155596, 1.5195, 12.242516], [13.448751, 0.0, 15.193111], [16.906723, 0.0, 19.838445], [5.627952, 0.0, 24.483779], [6.393327, 1.5195, 15.086685], [9.851299, 1.5195, 19.732019], [13.309271, 1.5195, 24.377353], [8.714035, 0.0, 15.129724], [12.172007, 0.0, 19.775058], [15.629979, 0.0, 24.420392], [16.136349, 1.5195, 15.328088], [4.857578, 1.5195, 19.973422], [8.31555, 1.5195, 24.618756], [4.011636, 0.0, 15.350632], [7.469608, 0.0, 19.995966], [10.92758, 0.0, 24.6413], [11.089069, 1.5195, 15.411132], [14.547041, 1.5195, 20.056466], [18.005013, 1.5195, 24.7018], [5.786023, 0.0, 17.493557], [9.243995, 0.0, 22.138891], [12.701967, 0.0, 26.784225], [12.866228, 1.5195, 17.601172], [16.3242, 1.5195, 22.246506], [19.782172, 1.5195, 26.89184], [15.337195, 0.0, 17.906727], [18.795167, 0.0, 22.552061], [7.516396, 0.0, 27.197395], [8.244702, 1.5195, 17.831036], [11.702674, 1.5195, 22.47637], [15.160646, 1.5195, 27.121704], [10.523565, 0.0, 17.751628], [13.981537, 0.0, 22.396962], [17.439509, 0.0, 27.042296], [17.694822, 1.5195, 17.754077], [6.416051, 1.5195, 22.399411], [9.874023, 1.5195, 27.044745], [15.378056, 0.0, 14.138833], [4.099285, 0.0, 18.784167], [7.557257, 0.0, 23.429501], [8.034896, 1.5195, 14.146619], [11.492868, 1.5195, 18.791953], [14.95084, 1.5195, 23.437287], [8.905006, 0.0, 18.762421], [12.362978, 0.0, 23.407755], [15.82095, 0.0, 28.053089], [15.983943, 1.5195, 18.829097], [19.441915, 1.5195, 23.474431], [2.163635, 1.5195, 0.030054], [10.31628, 0.0, 15.937954], [13.774252, 0.0, 20.583288], [17.232224, 0.0, 25.228622], [17.85088, 1.5195, 15.897918], [6.572109, 1.5195, 20.543252], [10.030081, 1.5195, 25.188586], [13.721927, 0.0, 17.041373], [17.179899, 0.0, 21.686707], [5.901128, 0.0, 26.332041], [6.653011, 1.5195, 16.935733], [10.110983, 1.5195, 21.581067], [13.568955, 1.5195, 26.226401]]}, "structure_after_relaxing_A": {"symbols": ["O", "O", "O", "O", "O", "O", "O", "O", "O", "O", "O", "O", "O", "O", "O", "O", "O", "O", "O", "O", "O", "O", "O", "O", "O", "O", "O", "O", "O", "O", "O", "O", "O", "O", "O", "O", "In", "In", "In", "Al", "Al", "Al", "Ga", "Ga", "Ga", "Al", "Al", "Al", "Ga", "Ga", "Ga", "Ga", "Ga", "Ga", "Ga", "Ga", "Ga", "Ga", "Ga", "Ga", "O", "O", "O", "O", "O", "O", "O", "O", "O", "O", "O", "O", "O", "O", "O", "O", "O", "O", "O", "O", "O", "O", "O", "O", "O", "O", "O", "O", "O", "O", "O", "O", "O", "O", "O", "O", "In", "In", "In", "Al", "Al", "Al", "Al", "Al", "Al", "Al", "Al", "Al", "Al", "Al", "Al", "Ga", "Ga", "Ga", "Ga", "Ga", "Ga", "Ga", "Ga", "Ga"], "cell": [[14.736743, 0.0, 0.0], [0.0, 3.039, 0.0], [5.999509, 0.0, 28.089711]], "positions": [[3.114427, 0.0, 1.06702], [6.564422, 0.0, 5.774137], [10.016276, 0.0, 10.481523], [10.729292, 1.5195, 0.940892], [14.230505, 1.5195, 5.679403], [2.948009, 1.5195, 10.396652], [13.008884, 0.0, 0.975823], [1.767245, 0.0, 5.690357], [5.222444, 0.0, 10.410013], [5.785036, 1.5195, 1.211405], [9.195741, 1.5195, 5.92791], [12.640859, 1.5195, 10.64308], [8.374041, 0.0, 1.228337], [11.764239, 0.0, 5.97417], [15.21496, 0.0, 10.688785], [0.786881, 1.5195, 1.237371], [4.259489, 1.5195, 5.953744], [7.712816, 1.5195, 10.666759], [10.135865, 0.0, 3.385351], [13.58333, 0.0, 8.103976], [17.04525, 0.0, 12.817181], [2.530918, 1.5195, 3.50929], [5.987121, 1.5195, 8.225424], [9.43748, 1.5195, 12.92178], [5.004171, 0.0, 3.796709], [8.45654, 0.0, 8.513667], [11.880302, 0.0, 13.237931], [12.590895, 1.5195, 3.661204], [16.047123, 1.5195, 8.387444], [4.784349, 1.5195, 13.096938], [14.951423, 0.0, 3.68489], [3.673533, 0.0, 8.405115], [7.149149, 0.0, 13.122577], [7.349943, 1.5195, 3.661242], [10.789385, 1.5195, 8.394695], [14.220267, 1.5195, 13.0979], [5.031358, 0.0, 0.019689], [8.473936, 0.0, 4.718623], [11.926358, 0.0, 9.42995], [18.370817, 1.5195, 28.071742], [1.142372, 1.5195, 4.696944], [4.597712, 1.5195, 9.415885], [13.236184, 0.0, 4.687296], [16.694132, 0.0, 9.408832], [5.442986, 0.0, 14.117166], [5.651095, 1.5195, 4.72468], [9.101482, 1.5195, 9.445708], [12.515286, 1.5195, 14.16861], [14.667415, 0.0, 1.816941], [3.411878, 0.0, 6.536389], [6.869335, 0.0, 11.256928], [7.490905, 1.5195, 1.802389], [10.889857, 1.5195, 6.542362], [14.336967, 1.5195, 11.24846], [3.381527, 0.0, 2.926672], [6.836525, 0.0, 7.63358], [10.277288, 0.0, 12.334707], [10.981412, 1.5195, 2.790381], [14.438227, 1.5195, 7.524613], [3.16975, 1.5195, 12.241542], [13.441028, 0.0, 15.181855], [16.906723, 0.0, 19.838445], [5.629439, 0.0, 24.494479], [6.440169, 1.5195, 15.107792], [9.851299, 1.5195, 19.732019], [13.308164, 1.5195, 24.378491], [8.751871, 0.0, 15.125472], [12.172007, 0.0, 19.775058], [15.62789, 0.0, 24.418522], [16.088844, 1.5195, 15.32818], [4.857578, 1.5195, 19.973422], [8.324009, 1.5195, 24.621319], [3.944075, 0.0, 15.376778], [7.469608, 0.0, 19.995966], [10.929859, 0.0, 24.643951], [11.10568, 1.5195, 15.410329], [14.547041, 1.5195, 20.056466], [18.004505, 1.5195, 24.707005], [5.779231, 0.0, 17.493283], [9.243995, 0.0, 22.138891], [12.689233, 0.0, 26.788945], [12.868971, 1.5195, 17.599914], [16.3242, 1.5195, 22.246506], [19.782653, 1.5195, 26.914268], [15.334746, 0.0, 17.907338], [18.795167, 0.0, 22.552061], [7.542775, 0.0, 27.190713], [8.247483, 1.5195, 17.838122], [11.702674, 1.5195, 22.47637], [15.136028, 1.5195, 27.132103], [10.528025, 0.0, 17.753352], [13.981537, 0.0, 22.396962], [17.414929, 0.0, 27.043344], [17.67981, 1.5195, 17.76935], [6.416051, 1.5195, 22.399411], [9.893631, 1.5195, 27.059446], [15.362433, 0.0, 14.120234], [4.099285, 0.0, 18.784167], [7.558851, 0.0, 23.436207], [8.085781, 1.5195, 14.144003], [11.492868, 1.5195, 18.791953], [14.949209, 1.5195, 23.436533], [8.908942, 0.0, 18.765563], [12.362978, 0.0, 23.407755], [15.787713, 0.0, 28.063436], [15.979736, 1.5195, 18.833043], [19.441915, 1.5195, 23.474431], [2.199955, 1.5195, 0.024358], [10.340111, 0.0, 15.938948], [13.774252, 0.0, 20.583288], [17.227174, 0.0, 25.226382], [17.792777, 1.5195, 15.919125], [6.572109, 1.5195, 20.543252], [10.036512, 1.5195, 25.200329], [13.723075, 0.0, 17.029801], [17.179899, 0.0, 21.686707], [5.910825, 0.0, 26.349414], [6.655747, 1.5195, 16.95168], [10.110983, 1.5195, 21.581067], [13.551359, 1.5195, 26.228609]]}}, "run_times": ["r²SCAN relaxation of a strained layer in the DFT code, 2 runs (20 atoms): 26 to 40 s each on 16 vCPUs (AMD EPYC).", "r²SCAN bands and permittivity of a strained layer in the DFT code, 2 runs (20 atoms): 39 to 62 s each on 16 vCPUs (AMD EPYC).", "r²SCAN, HSE06, dielectric-dependent hybrid and spin–orbit levels of a strained layer in the DFT code, 2 runs (20 atoms): 37 to 39 s each on 16 vCPUs (AMD EPYC).", "r²SCAN relaxation of the superlattice (120 atoms): 57 s on 16 vCPUs (AMD EPYC)."]}